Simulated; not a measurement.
{"material": "amorphous SiO₂/largely crystalline HfO₂ with an oxide layer of 50% Ge and 50% Rb, at 3.6×10¹⁴ cations/cm²", "family": "thinner and thicker dipole layers between amorphous silica and largely crystalline hafnia", "design": {"dopant": "Rb", "codopant": "Ge", "share": 50, "cations": 4}, "added_cations_1e14_per_cm2": {"Ge": 1.81, "Rb": 1.81}, "method": "Learned potentials made this structure. NEP89 quenched the two films, and PET-MAD relaxed them, and then, with every mass set to 25 u, melted the middle of the stack at 5000 K, held it at 3200 K for 4.5 ps, cooled it to 1400 K in 9 ps and then to 100 K, and relaxed it. r²SCAN at 500 eV (PAW, Γ point, dipole correction) then relaxed it for up to 12 steps, towards 0.12 eV/Å. Atoms tagged 0 stayed where the potentials put them, and those tagged 2 moved as one body. The undoped stacks' and crystalline oxides' values were calculated beforehand in the DFT code, with the same PAW files. A threshold shift is the vacuum step of a blank, which is the same stack with a layer of HfO₂, less this stack's. The blank's layer has as many cations as this one. What HSE06 adds to the blank is taken from a blank with eight. No cell was tested for whether bonds still join the silica to the hafnia.", "check_against_measurements": "At this dose the method failed its check. With La, Al and Y, mean shifts from the blank were 0.165 V off, where predicting no shift gives 0.166, though the three came out in the measured order. From the stack with no layer, which wasn't the check's zero, they were 0.05 V off. The measured values were interpolated or scaled from other doses, and the other elements and quantities are unchecked at this one. No measured shift was compared for Ge. No measured shift was compared for Rb.", "limits": "There is no silicon channel, gate metal or fixed charge, and the layer was put at the interface by hand. The potentials have no explicit long-range electrostatics. PET-MAD's energies favour large dipoles more than r²SCAN's do, so it probably exaggerates differences between layers. The slab's free faces can set its gap. The melt's height is fixed by an assumed volume for each oxide, which the added thickness mostly repeats.", "note": "This is one small glass. Its step scatters from glass to glass by 0.6 to 1.2 V, depending on the layer, so only the mean of many is a prediction. A state's shares are as the DFT code divides it among the atoms, and another division would give other shares.", "zero_of_the_shifts": "The blank only adds HfO₂ to HfO₂, which should shift nothing, yet its vacuum step lies 0.21 ± 0.05 V from that of the stack with no layer, for an unknown cause. So the zero of these shifts is unsure by about that much, and those from the blank were mostly more negative than the measured ones.", "threshold_shift_of_all_cells_V": {"mean": -0.811, "standard_error": 0.086, "cells": 125, "mean_from_the_stack_with_no_layer": -0.596}, "r2SCAN": {"vacuum_step_hafnia_less_silica_eV": -0.874, "slab_gap_eV": 4.068, "highest_filled_state_shares": {"O": 0.94, "Si": 0.01, "Hf": 0.01, "Ge": 0.02, "Rb": 0.01}, "lowest_empty_state_shares": {"O": 0.4, "Si": 0.0, "Hf": 0.6, "Ge": 0.0, "Rb": 0.0}, "threshold_shift_V": -0.589, "largest_force_left_eV_per_angstrom": 0.278, "dopants": {"Ge": {"effective_coordination_number": 3.82, "oxygen_bond_angstrom": 1.746, "share_of_its_oxygens_on_Si": 0.38, "share_of_its_oxygens_on_Hf": 0.62}, "Rb": {"effective_coordination_number": 5.63, "oxygen_bond_angstrom": 2.932, "share_of_its_oxygens_on_Si": 0.64, "share_of_its_oxygens_on_Hf": 0.5}}, "Si_O_Si_bridges": 45, "oxygens_on_one_Si": 6, "O_O_bonds": 0}, "structure_from_the_learned_potentials": {"cell_angstrom": [10.5, 10.5, 28.0], "elements": "O Si O Si O O Si Si O Si O Si O O O O Si O O O O Si Si O O O Si O O O O O Si O O O O Si O O O O Si O O Si Si Si O O O Si O O Si O O O O O O Si Si O O O O O Si Si Si Si O O O O O Hf O Hf O Hf O O O O Hf O O O Hf O O O Hf Hf O O O O O Hf O O O Hf O O O O O Hf Hf Hf Hf Hf Hf O O Hf O O O O Hf Hf O Hf O O Hf O Hf O O O O Hf Hf Hf O O O O Ge O O Rb Rb O O Ge O", "tags": "110001111000001110101000011001101010100010010100000011001001111111111100121211121111221212211211111221221222122112122122212212122222111122121211111111111", "positions_angstrom": [[2.687, 0.134, 13.38], [7.412, 3.843, 11.044], [5.775, 4.204, 5.67], [0.482, 7.724, 6.313], [7.397, 4.171, 7.68], [3.061, 3.998, 10.129], [5.402, 9.269, 10.873], [3.197, 9.248, 12.68], [6.898, 3.384, 12.504], [7.151, 4.893, 6.233], [1.87, 5.605, 8.548], [2.647, 4.184, 8.559], [4.549, 8.046, 6.571], [10.038, 4.964, 7.544], [7.101, 2.767, 9.824], [6.768, 5.267, 10.614], [6.415, 6.66, 9.908], [0.224, 9.252, 5.768], [7.766, 7.548, 9.636], [6.677, 8.81, 7.684], [4.438, 10.069, 9.843], [1.114, 0.074, 6.221], [10.056, 5.0, 5.913], [2.691, 8.866, 8.474], [0.391, 0.531, 7.589], [1.145, 4.582, 11.98], [2.756, 4.199, 11.718], [0.072, 7.45, 7.888], [1.223, 1.496, 5.44], [10.255, 5.72, 10.059], [0.866, 1.462, 12.123], [8.544, 4.627, 5.409], [2.84, 9.809, 9.789], [0.797, 4.043, 5.433], [3.102, 2.726, 12.333], [3.434, 2.932, 5.724], [6.863, 9.854, 10.319], [5.918, 7.465, 7.202], [4.088, 4.281, 7.823], [10.306, 6.548, 5.431], [2.821, 7.857, 13.46], [8.363, 1.619, 7.774], [0.286, 5.98, 8.569], [7.776, 6.399, 14.016], [2.669, 10.062, 6.274], [7.13, 3.222, 14.136], [9.507, 0.617, 8.397], [7.537, 9.067, 9.029], [5.611, 6.534, 8.494], [2.092, 7.518, 6.261], [8.942, 9.605, 8.501], [4.738, 3.371, 6.627], [9.018, 3.9, 11.344], [9.898, 0.918, 9.96], [7.131, 2.637, 8.164], [1.788, 3.089, 7.686], [8.555, 3.568, 14.817], [5.706, 2.26, 7.397], [6.842, 6.506, 6.265], [2.389, 5.367, 14.687], [5.465, 7.649, 10.791], [0.812, 1.543, 10.491], [3.373, 6.276, 13.789], [4.828, 6.639, 14.381], [3.558, 5.449, 12.357], [2.46, 9.08, 11.201], [4.81, 9.517, 12.364], [2.034, 0.73, 9.793], [2.16, 1.698, 13.21], [10.487, 4.332, 10.877], [1.808, 2.898, 6.049], [3.081, 8.616, 6.909], [6.426, 6.0, 16.613], [1.95, 9.016, 22.587], [7.422, 0.707, 16.906], [5.451, 9.014, 22.583], [7.496, 8.466, 17.551], [0.327, 6.513, 18.404], [3.569, 5.214, 17.013], [3.701, 2.616, 22.149], [0.248, 2.767, 16.555], [3.712, 1.595, 18.375], [3.541, 8.113, 16.915], [3.57, 0.077, 17.06], [3.704, 4.086, 20.758], [7.203, 4.084, 20.768], [5.318, 4.126, 17.141], [1.959, 6.573, 22.532], [5.299, 7.851, 18.72], [0.2, 4.088, 20.771], [7.2, 2.612, 22.154], [7.259, 3.463, 17.208], [5.492, 0.176, 18.855], [8.95, 6.572, 22.539], [3.586, 6.652, 18.427], [0.35, 1.64, 18.362], [1.936, 0.201, 18.978], [10.483, 8.158, 17.168], [1.918, 5.427, 18.994], [1.954, 3.764, 22.579], [7.205, 1.359, 20.568], [1.916, 9.346, 17.454], [3.709, 6.614, 20.573], [0.193, 1.362, 20.573], [5.756, 9.632, 15.404], [5.453, 5.203, 21.056], [0.198, 9.334, 20.774], [7.204, 6.612, 20.577], [0.274, 5.305, 16.756], [3.699, 9.334, 20.767], [8.949, 3.763, 22.587], [9.22, 3.951, 16.749], [2.132, 3.781, 16.154], [3.702, 7.865, 22.16], [9.077, 9.651, 17.084], [0.2, 7.867, 22.167], [8.951, 5.204, 21.063], [5.969, 4.16, 14.858], [5.452, 1.32, 22.519], [7.201, 7.864, 22.163], [3.7, 1.359, 20.568], [9.166, 2.804, 18.558], [7.203, 9.331, 20.769], [5.452, 6.57, 22.533], [5.205, 9.323, 17.322], [0.199, 2.616, 22.157], [5.402, 2.712, 18.662], [5.452, 10.448, 21.05], [0.203, 6.615, 20.582], [8.949, 9.015, 22.591], [1.949, 10.451, 21.056], [5.448, 3.762, 22.58], [7.006, 6.745, 18.438], [0.393, 0.17, 16.932], [8.613, 9.911, 15.066], [8.881, 5.768, 18.704], [1.949, 1.324, 22.524], [8.949, 10.451, 21.057], [7.295, 1.856, 18.532], [1.954, 5.204, 21.057], [2.045, 2.733, 18.266], [8.947, 1.321, 22.53], [9.0, 0.2, 18.874], [5.447, 5.352, 18.9], [6.378, 5.995, 14.813], [0.605, 3.09, 10.014], [3.916, 2.762, 16.551], [8.656, 0.412, 12.385], [10.373, 6.798, 14.182], [1.905, 7.898, 18.807], [1.901, 2.441, 14.587], [7.064, 0.219, 15.241], [6.79, 1.613, 14.24]]}, "structure_after_r2SCAN": {"cell_angstrom": [10.5, 10.5, 28.0], "elements": "O Si O Si O O Si Si O Si O Si O O O O Si O O O O Si Si O O O Si O O O O O Si O O O O Si O O O O Si O O Si Si Si O O O Si O O Si O O O O O O Si Si O O O O O Si Si Si Si O O O O O Hf O Hf O Hf O O O O Hf O O O Hf O O O Hf Hf O O O O O Hf O O O Hf O O O O O Hf Hf Hf Hf Hf Hf O O Hf O O O O Hf Hf O Hf O O Hf O Hf O O O O Hf Hf Hf O O O O Ge O O Rb Rb O O Ge O", "tags": "110001111000001110101000011001101010100010010100000011001001111111111100121211121111221212211211111221221222122112122122212212122222111122121211111111111", "positions_angstrom": [[2.684, 0.244, 13.377], [7.292, 3.834, 10.979], [5.775, 4.204, 5.67], [0.482, 7.724, 6.313], [7.397, 4.171, 7.68], [2.979, 3.939, 10.144], [5.41, 9.342, 10.81], [3.18, 9.359, 12.646], [6.555, 3.24, 12.257], [7.151, 4.893, 6.233], [1.87, 5.605, 8.548], [2.647, 4.184, 8.559], [4.549, 8.046, 6.571], [10.038, 4.964, 7.544], [7.074, 2.751, 9.777], [6.699, 5.272, 10.566], [6.389, 6.694, 9.914], [0.224, 9.252, 5.768], [7.757, 7.545, 9.632], [6.677, 8.81, 7.684], [4.46, 10.123, 9.75], [1.114, 0.074, 6.221], [10.056, 5.0, 5.913], [2.691, 8.866, 8.474], [0.391, 0.531, 7.589], [1.016, 4.47, 11.919], [2.657, 4.238, 11.726], [0.072, 7.45, 7.888], [1.223, 1.496, 5.44], [10.192, 5.716, 10.035], [0.99, 1.495, 11.912], [8.544, 4.627, 5.409], [2.86, 9.895, 9.721], [0.797, 4.043, 5.433], [3.107, 2.855, 12.48], [3.434, 2.932, 5.724], [6.878, 9.886, 10.29], [5.918, 7.465, 7.202], [4.088, 4.281, 7.823], [10.306, 6.548, 5.431], [2.712, 7.975, 13.357], [8.363, 1.619, 7.774], [0.286, 5.98, 8.569], [7.079, 6.256, 13.491], [2.669, 10.062, 6.274], [6.494, 2.996, 13.866], [9.507, 0.617, 8.397], [7.537, 9.067, 9.029], [5.611, 6.534, 8.494], [2.092, 7.518, 6.261], [8.942, 9.605, 8.501], [4.738, 3.371, 6.627], [8.896, 3.909, 11.361], [9.906, 0.882, 9.952], [7.131, 2.637, 8.164], [1.788, 3.089, 7.686], [7.906, 3.406, 14.528], [5.706, 2.26, 7.397], [6.842, 6.506, 6.265], [1.773, 5.542, 14.435], [5.438, 7.715, 10.756], [0.827, 1.574, 10.316], [2.967, 6.356, 13.756], [4.329, 6.441, 14.648], [3.357, 5.562, 12.325], [2.446, 9.261, 11.158], [4.782, 9.632, 12.274], [2.084, 0.83, 9.603], [2.086, 1.754, 13.131], [10.364, 4.293, 10.808], [1.808, 2.898, 6.049], [3.081, 8.616, 6.909], [6.323, 5.402, 16.256], [1.228, 8.759, 22.136], [6.35, 0.079, 16.492], [4.728, 8.757, 22.132], [7.038, 8.011, 17.088], [-0.367, 6.292, 17.971], [2.926, 4.946, 16.663], [2.979, 2.36, 21.698], [-0.586, 2.579, 16.216], [2.977, 1.362, 17.955], [2.785, 7.898, 16.484], [2.87, -0.141, 16.616], [2.981, 3.829, 20.307], [6.48, 3.828, 20.316], [4.674, 3.804, 16.753], [1.237, 6.316, 22.08], [4.671, 7.598, 18.108], [-0.522, 3.832, 20.319], [6.477, 2.355, 21.702], [6.486, 2.807, 16.6], [4.742, -0.088, 18.456], [8.227, 6.315, 22.087], [2.902, 6.451, 17.975], [-0.435, 1.392, 17.906], [1.2, -0.02, 18.518], [9.85, 7.922, 16.685], [1.204, 5.19, 18.519], [1.232, 3.508, 22.128], [6.482, 1.103, 20.116], [1.191, 9.1, 17.015], [2.986, 6.358, 20.121], [-0.53, 1.106, 20.121], [4.945, 9.271, 14.83], [4.731, 4.947, 20.604], [-0.524, 9.078, 20.322], [6.481, 6.356, 20.125], [-0.411, 5.063, 16.361], [2.976, 9.078, 20.315], [8.226, 3.507, 22.136], [8.376, 3.767, 16.525], [1.374, 3.675, 15.965], [2.979, 7.609, 21.708], [8.383, 9.355, 16.577], [-0.522, 7.611, 21.715], [8.228, 4.948, 20.611], [5.285, 3.934, 14.459], [4.729, 1.064, 22.068], [6.478, 7.608, 21.712], [2.977, 1.103, 20.116], [8.328, 2.505, 18.194], [6.48, 9.075, 20.317], [4.729, 6.314, 22.081], [4.492, 9.149, 16.823], [-0.524, 2.36, 21.706], [4.7, 2.452, 18.302], [4.729, 10.191, 20.598], [-0.52, 6.358, 20.13], [8.226, 8.759, 22.14], [1.226, 10.195, 20.604], [4.725, 3.506, 22.128], [6.372, 6.445, 18.03], [-0.333, -0.055, 16.444], [7.881, 9.699, 14.616], [8.222, 5.384, 18.314], [1.226, 1.068, 22.072], [8.226, 10.195, 20.605], [6.5, 1.408, 18.056], [1.231, 4.948, 20.606], [1.288, 2.507, 17.832], [8.224, 1.065, 22.079], [8.243, -0.074, 18.348], [4.779, 5.111, 18.437], [5.89, 5.706, 14.502], [0.459, 3.106, 9.864], [3.228, 2.528, 16.212], [9.132, 1.216, 13.124], [9.728, 6.503, 13.766], [1.199, 7.673, 18.397], [1.324, 2.423, 14.359], [6.261, -0.136, 14.706], [6.142, 1.4, 13.918]]}, "run_times": ["melt and quench of 2 cells with the learned potential PET-MAD, 64 runs (153 atoms): 1,929 to 5,661 s each on 4 vCPUs (AMD EPYC, Intel Xeon).", "r²SCAN relaxation, 128 runs (153 atoms): 96 to 841 s each on 16 vCPUs (AMD EPYC, Intel Xeon).", "HSE06 single point, 4 runs (153 atoms): 446 to 728 s each on 16 vCPUs (AMD EPYC, Intel Xeon)."]}